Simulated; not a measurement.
{"material": "amorphous Sr₀.₇Zr₀.₃O₁.₃ on monolayer WS₂", "family": "amorphous insulators on monolayer channels", "design": {"channel": "WS2", "host": "Sr", "guest": "Zr", "share": 0.3, "nitrogen": 0}, "what": "one periodic stack of amorphous Sr₀.₇Zr₀.₃O₁.₃ and monolayer WS₂, with two interfaces", "formula": "Sr33W12Zr14H8O65S24", "method": "A stack is periodic, with one perfect trigonal prismatic sheet of 12 formula units between the two faces of a film of the insulator. The film was melted and quenched alone by the learned potential PET-MAD, with every mass set to 25 u, and four hydrogens on each face, which extra anions balance (two H₂O in an oxide). Restraints kept it within 21 Å, the anions apart, and each hydrogen on an anion near its face. That potential, with D3's dispersion, laid the sheet on the film and set the stack's height. Then r²SCAN+rVV10 relaxed its atoms for up to about eight steps at Γ, and r²SCAN at one other k-point lined up the sheet and the film's middle by the potentials at their atoms. The insulator's edges are medians over 6 cells of the glass alone, which PET-MAD quenched and r²SCAN relaxed. They are from PBE0 with 1/ε∞ of exact exchange, in one snapshot of PET-MAD's zero-point and 300 K vibrations. The sheet is cut from the 2H crystal, as r²SCAN+rVV10 relaxes that. Its edges are the free sheet's in HSE06, each moved as spin–orbit coupling moves r²SCAN's. The code is our DFT code, but for the crystal, the spin–orbit shifts and the glass's ε∞, which are VASP's.", "check_against_measurements": {"summary": "This method failed its check, against 20 barriers for holes by photoemission on MoS₂ and WS₂ of one or more layers. A change of insulator was 1.31 eV off (root mean square), where 0.5 was allowed and predicting no change gives 1.28. The values were 1.0 eV off, and the worst, one each of TiO₂ and ZnO, 2.5 eV. Three changes of channel on silica were 0.95 eV off, against 0.57. Six conduction edges by internal photoemission were from 0.4 eV too low to 1.4 eV too high. These figures are from before hydrogen was tethered to the anions in the melt. The channel's gap, which the barrier for electrons subtracts, is unchecked, as are the density, the permittivity and the bonds.", "properties": {}}, "caveats": ["The barriers rest on the dipoles of the film's faces, which the potential and the assumed amount of hydrogen set, and the standard errors leave that out. The potential feels no long-range field, and nothing keeps a film unpolarised. So a stack's barriers are for the film's middle, between faces whose own can differ by 2 eV. An insulator that is grown on a sheet may meet it quite differently, and its screening of the sheet's gap isn't included.", "A stack has a gap if r²SCAN gives it over 0.3 eV at its one k-point. The others are averaged in, and the mean is unsound if they are the majority.", "By our own rule, a cell is partly crystallised if its cations' strongest Bragg peak is over half a perfect crystal's. Glassy ones have 0.15 to 0.4 of it, and some lie between.", "The hybrid's gaps of these glasses can miss those of real films by about 2 eV either way. Silica's is 9.9 eV against a measured 8.9 (Afanas'ev and Stesmans, 2000).", "The quick quench leaves defects in some films, such as molecules of water, or silicon with under four anions."], "this_stack": {"electron_barrier_ev": 3.01, "hole_barrier_ev": -0.014, "r2scan_gap_at_one_k_point_ev": 1.182}, "mean_of_all_stacks": {"electron_barrier_ev": 3.346, "hole_barrier_ev": -0.35, "percent_with_a_gap": 86.667}, "partly_crystallised": false, "strongest_bragg_peak_of_the_cations": 0.328, "closest_pair_across_without_hydrogen": {"atoms": "S–O", "angstrom": 2.86}, "hydrogens_on_no_anion": 0, "oxygens_with_two_or_more_hydrogens": 0, "quench_ps": 15.6, "structure_from_learned_potential": {"lattice_angstrom": [[10.97, 0.0, 0.0], [-5.485, 9.5, 0.0], [0.0, 0.0, 26.069]], "sites_fractional": [["W", 0.1379, 0.6602, 0.058], ["S", 0.8039, 0.3265, 0.9996], ["S", 0.8024, 0.3257, 0.118], ["W", 0.3022, 0.9915, 0.0576], ["S", 0.9703, 0.66, 0.9985], ["S", 0.9708, 0.6601, 0.1175], ["W", 0.1358, 0.1603, 0.0589], ["S", 0.8016, 0.8259, 0.9994], ["S", 0.8033, 0.8276, 0.118], ["W", 0.3038, 0.4926, 0.0583], ["S", 0.9698, 0.16, 0.9988], ["S", 0.9694, 0.1597, 0.1191], ["W", 0.4692, 0.826, 0.0585], ["S", 0.1368, 0.4929, 0.9983], ["S", 0.1381, 0.4934, 0.1178], ["W", 0.4698, 0.3268, 0.058], ["S", 0.1352, 0.9942, 0.9988], ["S", 0.1372, 0.9932, 0.1182], ["W", 0.6358, 0.6587, 0.059], ["S", 0.3021, 0.3255, 0.9982], ["S", 0.304, 0.3265, 0.1183], ["W", 0.8035, 0.9943, 0.0584], ["S", 0.4705, 0.6596, 0.9988], ["S", 0.4692, 0.6594, 0.1188], ["W", 0.6353, 0.1586, 0.0577], ["S", 0.3039, 0.8256, 0.998], ["S", 0.3021, 0.8266, 0.1183], ["W", 0.8028, 0.4936, 0.0586], ["S", 0.4686, 0.1589, 0.9977], ["S", 0.4685, 0.1589, 0.1169], ["W", 0.9698, 0.8268, 0.0585], ["S", 0.6368, 0.4937, 0.9986], ["S", 0.6368, 0.4926, 0.1189], ["W", 0.9712, 0.3262, 0.0588], ["S", 0.6366, 0.992, 0.9982], ["S", 0.636, 0.9939, 0.1177], ["Sr", 0.4855, 0.3218, 0.432], ["Sr", 0.9085, 0.9513, 0.2786], ["O", 0.4584, 0.1897, 0.356], ["Sr", 0.8739, 0.7448, 0.746], ["O", 0.9484, 0.7118, 0.6015], ["O", 0.7937, 0.2248, 0.4009], ["O", 0.9918, 0.2452, 0.4893], ["O", 0.6266, 0.2818, 0.849], ["O", 0.1009, 0.7669, 0.7835], ["O", 0.0769, 0.4303, 0.5865], ["O", 0.3756, 0.5937, 0.629], ["Sr", 0.178, 0.7577, 0.6093], ["O", 0.3655, 0.2268, 0.5552], ["Zr", 0.6217, 0.4484, 0.81], ["Sr", 0.5734, 0.8599, 0.5432], ["O", 0.1193, 0.9901, 0.4468], ["O", 0.6976, 0.4327, 0.3837], ["O", 0.7178, 0.6498, 0.665], ["O", 0.8819, 0.9531, 0.7863], ["Sr", 0.9161, 0.173, 0.5941], ["Sr", 0.5635, 0.0181, 0.6522], ["Sr", 0.4643, 0.6631, 0.2667], ["O", 0.977, 0.93, 0.6792], ["O", 0.456, 0.1624, 0.2417], ["O", 0.7847, 0.5759, 0.8759], ["O", 0.4432, 0.3023, 0.7776], ["Sr", 0.682, 0.1105, 0.2356], ["O", 0.615, 0.6281, 0.7878], ["O", 0.1311, 0.6705, 0.5206], ["Zr", 0.6601, 0.2358, 0.3468], ["Zr", 0.185, 0.4651, 0.6597], ["Zr", 0.8422, 0.8183, 0.6179], ["Sr", 0.3727, 0.1572, 0.8724], ["O", 0.5843, 0.034, 0.3217], ["Sr", 0.2266, 0.0481, 0.7556], ["Sr", 0.2884, 0.8738, 0.474], ["O", 0.1633, 0.1581, 0.828], ["Zr", 0.7771, 0.1958, 0.4807], ["Zr", 0.0394, 0.8735, 0.3826], ["O", 0.8503, 0.9783, 0.8898], ["O", 0.5641, 0.1794, 0.4764], ["O", 0.4105, 0.9688, 0.5654], ["Zr", 0.0511, 0.3871, 0.2632], ["O", 0.7295, 0.9948, 0.4733], ["Sr", 0.8483, 0.361, 0.8838], ["Zr", 0.7221, 0.6331, 0.3731], ["O", 0.1062, 0.2547, 0.6632], ["O", 0.0675, 0.5715, 0.8585], ["O", 0.2945, 0.3566, 0.4028], ["O", 0.3132, 0.9674, 0.6791], ["O", 0.0688, 0.3256, 0.8815], ["Sr", 0.6225, 0.1615, 0.7698], ["Sr", 0.3564, 0.307, 0.3099], ["Sr", 0.1864, 0.0871, 0.6302], ["O", 0.194, 0.805, 0.3824], ["Sr", 0.3281, 0.9761, 0.3022], ["O", 0.5759, 0.5862, 0.432], ["Sr", 0.9985, 0.4822, 0.766], ["O", 0.895, 0.4155, 0.4902], ["Zr", 0.1039, 0.4779, 0.5119], ["O", 0.8905, 0.7035, 0.4374], ["O", 0.2446, 0.4241, 0.2623], ["Sr", 0.0478, 0.2726, 0.3917], ["O", 0.7764, 0.4767, 0.76], ["O", 0.3616, 0.7194, 0.8323], ["Sr", 0.8467, 0.5885, 0.5255], ["O", 0.9988, 0.0092, 0.5668], ["Sr", 0.8038, 0.4652, 0.6555], ["O", 0.9347, 0.1848, 0.2655], ["O", 0.7551, 0.2253, 0.684], ["Zr", 0.5284, 0.1843, 0.5507], ["O", 0.8744, 0.2223, 0.8023], ["Sr", 0.5356, 0.6724, 0.7034], ["O", 0.7701, 0.3262, 0.285], ["O", 0.1926, 0.9001, 0.8977], ["Zr", 0.3785, 0.5654, 0.4379], ["O", 0.1274, 0.0229, 0.3284], ["O", 0.6521, 0.3867, 0.577], ["Zr", 0.9644, 0.1159, 0.8376], ["Sr", 0.8717, 0.8883, 0.4852], ["O", 0.9978, 0.5076, 0.2167], ["Sr", 0.6209, 0.9026, 0.3918], ["O", 0.7264, 0.9287, 0.629], ["Zr", 0.2325, 0.7995, 0.8439], ["O", 0.0585, 0.4608, 0.3341], ["O", 0.7026, 0.1477, 0.5563], ["O", 0.2663, 0.5223, 0.733], ["O", 0.4662, 0.4243, 0.8758], ["Sr", 0.6206, 0.8329, 0.8237], ["Sr", 0.8612, 0.0695, 0.7117], ["Sr", 0.1782, 0.1922, 0.5016], ["O", 0.9398, 0.7969, 0.2237], ["O", 0.3706, 0.985, 0.8075], ["Sr", 0.9361, 0.5221, 0.4055], ["O", 0.8277, 0.865, 0.3732], ["O", 0.9148, 0.6868, 0.3363], ["O", 0.3016, 0.471, 0.5082], ["Sr", 0.8144, 0.5587, 0.2569], ["O", 0.5757, 0.9071, 0.7362], ["O", 0.0814, 0.5728, 0.6787], ["O", 0.1665, 0.5272, 0.4279], ["Sr", 0.4974, 0.4983, 0.575], ["Sr", 0.314, 0.7842, 0.7347], ["Sr", 0.9487, 0.8253, 0.8982], ["O", 0.711, 0.7241, 0.5506], ["O", 0.6727, 0.8771, 0.2333], ["O", 0.6103, 0.5722, 0.3069], ["Zr", 0.2294, 0.6552, 0.3504], ["O", 0.4128, 0.6658, 0.3613], ["Sr", 0.3042, 0.431, 0.8125], ["O", 0.439, 0.7668, 0.4616], ["O", 0.2834, 0.7331, 0.2827], ["H", 0.7003, 0.8543, 0.2012], ["H", 0.9794, 0.8226, 0.1901], ["H", 0.433, 0.1655, 0.2062], ["H", 0.0752, 0.5944, 0.2042], ["H", 0.1169, 0.3223, 0.9119], ["H", 0.7176, 0.5404, 0.9037], ["H", 0.1148, 0.5244, 0.8727], ["H", 0.4916, 0.4789, 0.907]]}, "structure_after_r2scan": {"lattice_angstrom": [[10.97, 0.0, 0.0], [-5.485, 9.5, 0.0], [0.0, 0.0, 26.069]], "sites_fractional": [["W", 0.1458, 0.6585, 0.0564], ["S", 0.8131, 0.3256, 0.997], ["S", 0.8111, 0.3238, 0.1166], ["W", 0.3108, 0.9903, 0.0562], ["S", 0.979, 0.6582, 0.9959], ["S", 0.9793, 0.6592, 0.1165], ["W", 0.1442, 0.1581, 0.0573], ["S", 0.8113, 0.8246, 0.9957], ["S", 0.812, 0.8258, 0.1162], ["W", 0.3121, 0.4913, 0.0564], ["S", 0.9793, 0.1587, 0.9962], ["S", 0.9772, 0.1574, 0.1173], ["W", 0.4779, 0.8246, 0.0565], ["S", 0.1456, 0.4918, 0.9962], ["S", 0.1468, 0.4918, 0.1167], ["W", 0.478, 0.3246, 0.0565], ["S", 0.1447, 0.9931, 0.9965], ["S", 0.1447, 0.9905, 0.1169], ["W", 0.6455, 0.6586, 0.0565], ["S", 0.3103, 0.3234, 0.9964], ["S", 0.3122, 0.3251, 0.1172], ["W", 0.8121, 0.9919, 0.0557], ["S", 0.4785, 0.6582, 0.9961], ["S", 0.4782, 0.658, 0.1168], ["W", 0.6444, 0.1574, 0.0556], ["S", 0.312, 0.8247, 0.996], ["S", 0.3117, 0.8249, 0.117], ["W", 0.8125, 0.4927, 0.0569], ["S", 0.477, 0.1575, 0.9959], ["S", 0.4786, 0.1573, 0.1161], ["W", 0.978, 0.8248, 0.0563], ["S", 0.6453, 0.4915, 0.9967], ["S", 0.6451, 0.4918, 0.1171], ["W", 0.9798, 0.3249, 0.0569], ["S", 0.6447, 0.9905, 0.9954], ["S", 0.6452, 0.9923, 0.1158], ["Sr", 0.4811, 0.3188, 0.4265], ["Sr", 0.883, 0.919, 0.2836], ["O", 0.4524, 0.1825, 0.352], ["Sr", 0.8706, 0.7436, 0.7463], ["O", 0.9466, 0.7145, 0.6033], ["O", 0.7815, 0.2236, 0.4009], ["O", 0.9858, 0.2438, 0.4904], ["O", 0.6269, 0.2873, 0.851], ["O", 0.0933, 0.8006, 0.7949], ["O", 0.0765, 0.4316, 0.5871], ["O", 0.3786, 0.6004, 0.6268], ["Sr", 0.1789, 0.7645, 0.6095], ["O", 0.3613, 0.2279, 0.5585], ["Zr", 0.6151, 0.449, 0.8101], ["Sr", 0.5695, 0.8589, 0.5449], ["O", 0.126, 0.989, 0.4503], ["O", 0.693, 0.4354, 0.3742], ["O", 0.7174, 0.6535, 0.6657], ["O", 0.8808, 0.9504, 0.7916], ["Sr", 0.9134, 0.1773, 0.5971], ["Sr", 0.5669, 0.0305, 0.654], ["Sr", 0.4596, 0.6578, 0.2698], ["O", 0.9744, 0.9329, 0.6814], ["O", 0.3863, 0.1542, 0.2403], ["O", 0.7902, 0.5874, 0.872], ["O", 0.432, 0.2968, 0.7834], ["Sr", 0.6936, 0.0985, 0.2357], ["O", 0.6006, 0.6253, 0.7891], ["O", 0.1297, 0.6701, 0.5217], ["Zr", 0.6537, 0.2318, 0.3436], ["Zr", 0.1903, 0.4735, 0.6587], ["Zr", 0.8421, 0.8231, 0.6188], ["Sr", 0.3749, 0.1614, 0.8743], ["O", 0.5818, 0.0282, 0.3181], ["Sr", 0.2192, 0.0498, 0.7604], ["Sr", 0.288, 0.8746, 0.4754], ["O", 0.1408, 0.1128, 0.8437], ["Zr", 0.7704, 0.1961, 0.4824], ["Zr", 0.045, 0.8744, 0.3859], ["O", 0.8392, 0.9843, 0.8937], ["O", 0.5598, 0.1833, 0.477], ["O", 0.4086, 0.9722, 0.5673], ["Zr", 0.0475, 0.3798, 0.2638], ["O", 0.7241, 0.9958, 0.4744], ["Sr", 0.8546, 0.3819, 0.8787], ["Zr", 0.7293, 0.6443, 0.3763], ["O", 0.1056, 0.2625, 0.6664], ["O", 0.0737, 0.5673, 0.8409], ["O", 0.2822, 0.3481, 0.4052], ["O", 0.3135, 0.9721, 0.6826], ["O", 0.0826, 0.3363, 0.8772], ["Sr", 0.6109, 0.1556, 0.7726], ["Sr", 0.2999, 0.2554, 0.3083], ["Sr", 0.1856, 0.0923, 0.633], ["O", 0.202, 0.8101, 0.3829], ["Sr", 0.325, 0.9656, 0.3003], ["O", 0.569, 0.581, 0.4299], ["Sr", 0.9658, 0.4349, 0.754], ["O", 0.8906, 0.4158, 0.4908], ["Zr", 0.1004, 0.4773, 0.5124], ["O", 0.8879, 0.7015, 0.4391], ["O", 0.2403, 0.419, 0.2628], ["Sr", 0.0355, 0.266, 0.3944], ["O", 0.7684, 0.4759, 0.7603], ["O", 0.3689, 0.7201, 0.8387], ["Sr", 0.8476, 0.592, 0.5266], ["O", 0.9956, 0.0119, 0.5698], ["Sr", 0.8009, 0.4757, 0.6541], ["O", 0.9348, 0.1744, 0.2653], ["O", 0.7701, 0.2372, 0.6891], ["Zr", 0.5235, 0.1865, 0.5513], ["O", 0.8621, 0.2133, 0.8051], ["Sr", 0.5382, 0.6855, 0.7013], ["O", 0.7564, 0.3141, 0.2793], ["O", 0.2002, 0.882, 0.9057], ["Zr", 0.3718, 0.5612, 0.4378], ["O", 0.1176, 0.0137, 0.3281], ["O", 0.6496, 0.3878, 0.5781], ["Zr", 0.9592, 0.1175, 0.8427], ["Sr", 0.8727, 0.8948, 0.4864], ["O", 0.0087, 0.5112, 0.217], ["Sr", 0.6152, 0.9009, 0.3935], ["O", 0.7228, 0.93, 0.6323], ["Zr", 0.2377, 0.7997, 0.8461], ["O", 0.0473, 0.4518, 0.334], ["O", 0.6988, 0.1506, 0.5578], ["O", 0.2763, 0.5358, 0.7311], ["O", 0.4659, 0.4274, 0.8791], ["Sr", 0.6239, 0.8422, 0.8257], ["Sr", 0.8567, 0.0651, 0.7148], ["Sr", 0.1779, 0.1955, 0.5028], ["O", 0.9219, 0.7846, 0.2185], ["O", 0.3733, 0.9845, 0.8111], ["Sr", 0.9249, 0.513, 0.4061], ["O", 0.8367, 0.8739, 0.3804], ["O", 0.9274, 0.6921, 0.3399], ["O", 0.2963, 0.4699, 0.5083], ["Sr", 0.8219, 0.5597, 0.2635], ["O", 0.5712, 0.9131, 0.7377], ["O", 0.0864, 0.5808, 0.6787], ["O", 0.1599, 0.5256, 0.4277], ["Sr", 0.4969, 0.501, 0.5742], ["Sr", 0.3017, 0.7848, 0.736], ["Sr", 0.9731, 0.8481, 0.8748], ["O", 0.713, 0.7297, 0.5515], ["O", 0.6629, 0.8643, 0.227], ["O", 0.6594, 0.6428, 0.3053], ["Zr", 0.219, 0.6488, 0.3516], ["O", 0.4032, 0.6619, 0.3618], ["Sr", 0.3253, 0.4776, 0.8145], ["O", 0.4362, 0.7623, 0.4625], ["O", 0.2668, 0.7193, 0.2818], ["H", 0.702, 0.8305, 0.2013], ["H", 0.0078, 0.8299, 0.1991], ["H", 0.3728, 0.1678, 0.2049], ["H", 0.0942, 0.6023, 0.2179], ["H", 0.1393, 0.3333, 0.9049], ["H", 0.7249, 0.5648, 0.9001], ["H", 0.1143, 0.5159, 0.8573], ["H", 0.5011, 0.4867, 0.9088]]}, "definitions": "The barrier for holes is the channel's valence edge less the insulator's, and that for electrons is the insulator's conduction edge less the channel's. By our own rule, the glass's valence edge passes over one filled level for every 20 anions, which in oxides usually puts it 0.2 to 0.7 eV under the highest, and with nitrogen can put it further. Its conduction edge passes over up to as many empty levels that are spread over fewer than ten atoms.", "run_times": ["r²SCAN and HSE06 on the channel in our DFT code, 2 runs (3 to 12 atoms): 22 to 28 s each on 16 vCPUs (AMD EPYC, Intel Xeon).", "melt, quench and vibrations of the glass with PET-MAD, 6 runs (99 atoms): 1,698 to 3,676 s each on 4 vCPUs (AMD EPYC).", "r²SCAN relaxation of the glass in our DFT code, 6 runs (99 atoms): 137 to 946 s each on 16 vCPUs (AMD EPYC, Intel Xeon).", "levels of the glass in our DFT code, once with HSE06 and twice with dielectric-dependent PBE0, 6 runs (99 atoms): 280 to 644 s each on 16 vCPUs (AMD EPYC, Intel Xeon).", "melt and quench of the film with PET-MAD, 16 runs (120 atoms): 625 to 4,192 s each on 4 vCPUs (AMD EPYC, Intel Xeon).", "relaxation of the sheet on the film with PET-MAD and D3, 16 runs (156 atoms): 292 to 916 s each on 4 vCPUs (AMD EPYC).", "r²SCAN+rVV10 relaxation of the stack in our DFT code, 15 runs (156 atoms): 89 to 146 s each on 16 vCPUs (AMD EPYC, Intel Xeon).", "r²SCAN+rVV10 relaxation of the stack in our DFT code, with no result as it stopped with an error, 2 runs: 159 to 172 s each on 16 vCPUs (AMD EPYC)."]}